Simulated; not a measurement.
{"formula": "GaAlAs2", "space_group": "P-4m2", "property": "point defect", "of": {"defect": "interstitial H"}, "method": {"name": "r²SCAN supercell at one k-point, searched from several starting structures in PBEsol, corrected for its size, and set against HSE06's band edges, with the energies of the states that are stable or nearly so from a larger supercell of 96 atoms", "program": "VASP 6.6.1, with our DFT code for the band edges and the permittivity, and pydefect 0.10.1 for the correction", "known_error": "Hydrogen's levels were 0.07 eV from measured ones on average in eight semiconductors; formation energies were 0.5 eV off for Schottky and Frenkel pairs, nearly all in halides, and a like calculation of neutral oxygen vacancies was 0.8 eV off; those tests had no larger supercell."}, "notes": ["Charges from +1 to −1 were calculated, in a supercell of 48 atoms whose images lie 10.6 Å apart. There, at one mean-value k-point, away from Γ, VASP relaxed 15 defect structures with PBEsol, and then, with r²SCAN, the best at each charge that the defect held. A relaxation stops, often at its first step in the second functional, once it is predicted to gain under 4 meV more in the first or 8 meV in the second, and that gain is counted. One that runs out of steps may have up to 50 meV left. The size correction (after Kumagai and Oba) uses a static permittivity of 11.7 to 11.8 by axis.", "H₂ is taken as no richer than at 1000 K and 1 bar, and all else is at 0 K.", "Only its likeliest places were calculated, so a lower one may have been missed. Only the nearest neighbours are listed, so longer bonds may be left out.", "The remaining notes are on the crystal's structure and ground state.", "The gap in r²SCAN is typically 20 to 30% too narrow, by our tests."], "caution": "Some of these results are doubtful; see the notes after them.", "values": {"host_band_gap_eV": 1.84, "stable_charges": [1, -1], "transition_levels": [{"charges": "+1/-1", "above_valence_band_eV": 0.81, "below_conduction_band_eV": 1.03}], "formation_energy_with_fermi_level_at_valence_band_top_eV": {"+1": 1.35, "-1": 2.97}, "formation_energy_with_fermi_level_in_mid_gap_eV": 2.05, "growth_for_these_energies": {"favours_the_defect": "most", "chemical_potentials_from_elements_at_0_K_eV": {"H": -0.71}, "in_equilibrium_with": ["H₂ gas at 1000 K and 1 bar"]}}, "structure": {"cell": {"a": 4.013, "c": 5.668}, "sites": [["Ga", "1a", 0, 0, 0], ["Al", "1c", 0.5, 0.5, 0.5], ["As", "2g", 0, 0.5, 0.2507]], "relaxed_in": "r²SCAN", "starting_structure": "an ordered model of a disordered alloy, made by putting other elements into a structure from the Materials Project or the Crystallography Open Database and relaxing it with the learned potential PET-OMat"}, "ground_state": {"method": "r²SCAN", "program": "our DFT code", "energy_above_hull_meV_per_atom": 4, "magnetic_order": "none"}, "notes_on_the_results": {"notes": ["Aligned by the mean electrostatic potential, HSE06's valence-band top lies 0.20 eV below r²SCAN's, and its conduction-band bottom 0.19 eV above r²SCAN's, whose gap is 1.45 eV with the supercell's settings. Unless it is said below, a deep level stays put while those edges move, so its depth changes by that edge's shift.", "With r²SCAN, VASP also relaxed the states that are stable or nearly so in a larger supercell, of 96 atoms whose images lie 13.9 Å apart, and corrected them likewise. That changed their energies by −0.02 eV at +1, −0.03 eV at 0, +0.02 eV at 0 with the hole trapped and +0.02 eV at −1. The results include those changes, while the structures, the relaxation that follows a capture and any other state's energy are the first cell's. Counting from the valence-band top, the first cell alone gave (+1/−1) at 0.79 eV.", "The level (+1/−1) takes more than one electron at once (negative U), and there the charge 0 lies 0.47 eV higher with its hole self-trapped (and its self-interaction taken out).", "At a charge of +1, it has 1 As at 1.51 Å and 1 Al at 1.82 Å. At a charge of −1, it has 2 Al at 1.83 Å.", "The following capture's numbers are only for information, and aren't settled, since one of its two states is never stable. At a charge of 0 the defect can capture an electron from the conduction-band bottom, which frees 1.50 eV. The atoms then move, by 3.2 amu^½ Å in mass-weighted distance, and give 0.70 eV to phonons, so the emission peaks at 0.80 eV. Of that relaxation, 0.06 eV is the correction for the cell's size, mostly for the ions' polarisation beyond it. The motion and its forces are only those within the cell. By the forces that set off that motion, the phonons' mean energy is 65 meV, and so the Huang–Rhys factor is 11. That makes the band 0.50 eV wide at half its height in the cold, and 0.55 eV at 300 K. The two states' parabolas cross 0.23 eV up, which is the classical barrier to capture without light. Any error in HSE06's gap passes into these energies. This capture is at the level (0/−1), 0.34 eV above the valence-band top and 1.50 eV below the conduction-band bottom. That isn't among the levels above, since the state at a charge of 0 misses being stable by 0.47 eV where it comes nearest. In that state the hole traps itself. 26% of its orbital is on one H, with 22% on one As nearby. The H's 2 bonds to Al, of 1.83 Å, lengthen by between 0.09 and 0.23 Å. The angle between those two bonds opens from 122° to 141°.", "With the Fermi level at the valence-band top, the formation energy is 2.63 eV at a charge of 0. By these runs that charge is never stable.", "Another form of this crystal is 1 meV per atom lower, so this one may be unstable to a distortion that this supercell can't hold."]}, "run_times": {"this_property": ["Our DFT code, r²SCAN single point (4 atoms, 96 k-points): 5 s on 4 vCPUs (AMD EPYC).", "Our DFT code, HSE06 single point with band energies (4 atoms, 245 k-points, bands at 2 k-points): 21 s on 16 vCPUs (AMD EPYC).", "Our DFT code, r²SCAN single point with band energies (4 atoms, 245 k-points, bands at 4 k-points): 5 s on 4 vCPUs (AMD EPYC).", "Our DFT code, r²SCAN DFPT Γ-point phonons, permittivity and Born charges with their ground state (4 atoms, 150 k-points, 968-point k-mesh for the density and further k-points of its own for the field's response): 52 s on 4 vCPUs (AMD EPYC).", "pydefect, finite-size charge corrections, 21 runs: 2 to 4 s each on 4 vCPUs (AMD EPYC), summing to 51 s.", "Its runs, timed or not, include those on the perfect crystal, and any on an element, but not those behind its hull of competing phases."]}}